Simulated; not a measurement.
{"formula": "AgTaO3", "space_group": "R3c", "property": "the gap in a hybrid whose exact exchange follows the crystal's screening at every distance", "method": {"name": "a range-separated dielectric-dependent hybrid, starting from the crystal as relaxed in r²SCAN", "program": "dft", "run_in": "DD-RSH-CAM with spin–orbit coupling", "in_general": "DD-RSH-CAM (Chen et al., 2018, Phys. Rev. Materials 2, 073803) has full exact exchange at short range, and at long range a share 1/ε∞, by r²SCAN. Elements beyond Ni bring spin–orbit coupling, except beside some lanthanides. Zero-point motion is omitted. On 37 semiconductors without O or Cu, at measured cells, its mean error was 0.16 eV, and plain HSE06's 0.22. Many oxides' gaps are 0.5 to 1 eV too wide. The DFT code gives the permittivity, the screening and the levels. Our own scripts fit the range, and find the band edges, taking levels between the k-mesh's points from a like hybrid of shorter range.", "caveats": ["Where a band edge is made of d levels whose shell isn't full, DD-RSH-CAM's gap can be far too wide: by 1 to 3 eV in the monoxides from MnO to NiO (Liu et al., 2020, J. Phys.: Condens. Matter 32, 015502). In our tests it is 0.7 eV too wide in TiO₂, whose shell is empty, and in LiCoO₂, whose cobalt has no moment, it is 6.5 eV where HSE06 gives 4.2."]}, "notes": ["The DFT code calculated the crystal as relaxed in r²SCAN, with no atom moved, and made its orbitals self-consistent in the dielectric-dependent hybrid DD-RSH-CAM. Here its share of exact exchange falls from 100% at short range to 16.9% at long range, and the rest is PBE's. The share is half way down when two electrons are 0.33 Å apart.", "Where a band edge is made of d levels whose shell isn't full, DD-RSH-CAM's gap can be far too wide: by 1 to 3 eV in the monoxides from MnO to NiO (Liu et al., 2020, J. Phys.: Condens. Matter 32, 015502). In our tests it is 0.7 eV too wide in TiO₂, whose shell is empty, and in LiCoO₂, whose cobalt has no moment, it is 6.5 eV where HSE06 gives 4.2."], "values": {"band_gap_by_DD-RSH-CAM_in_eV": 4.25, "excess_of_the_least_direct_gap_over_the_band_gap_by_DD-RSH-CAM_in_eV": 0.04, "electronic_permittivity_by_r²SCAN": 5.91, "inverse_range_of_the_screening_in_Å⁻¹": 1.45}, "structure": {"cell": {"a": 5.522, "c": 13.766}, "sites": [["Ag", "6a", 0, 0, 0], ["Ta", "6a", 0, 0, 0.2511], ["O", "18b", -0.0006, 0.4417, 0.4982]], "relaxed_in": "r²SCAN", "starting_structure": "a measured one from the Crystallography Open Database"}, "notes_on_the_results": {"notes": ["The share at long range is the inverse of the electronic permittivity, which by perturbation theory in r²SCAN is 5.91, the mean of the principal values 5.89, 5.92 and 5.92.", "The inverse range, μ = 1.45 Å⁻¹, is fitted to the screening, as calculated at 530 wavevectors in the random-phase approximation on r²SCAN's bands.", "Band gap in DD-RSH-CAM, with spin–orbit coupling: 4.25 eV, indirect, from a point near k = (0.53, 0, 0.11) to the zone-boundary point k = (0, 0.5, 1). The least direct gap is 4.28 eV, at Γ. Without the coupling the band gap is 4.29 eV. Here k is in the reciprocal axes of the conventional cell."]}, "run_times": {"this_calculation": ["r²SCAN DFPT permittivity and Born charges with their ground state (10 atoms, 5×5×5 k-mesh, 5×5×5 k-mesh for the density and further k-points of its own for the field's response): 18 s on 16 vCPUs (Intel Xeon).", "RPA@r²SCAN dielectric matrix at one q-point with its ground state (10 atoms, 4 k-points, 1,088 empty bands, 150 eV screening cutoff): 7 s on 16 vCPUs (AMD EPYC).", "DD-RSH-CAM single point (10 atoms, 4×4×4 k-mesh): 23 s on 16 vCPUs (Intel Xeon).", "DD-RSH-CAM's screened stand-in single point with band energies (10 atoms, 4×4×4 k-mesh, bands at 2 k-points): 44 s on 16 vCPUs (AMD EPYC).", "r²SCAN+SOC single point with band energies (10 atoms, 4×4×4 k-mesh, with a search for the band edges over many further k-points): 7 s on 16 vCPUs (AMD EPYC).", "DD-RSH-CAM+SOC single point (10 atoms, 4×4×4 k-mesh): 4.6 min on 16 vCPUs (Intel Xeon).", "DD-RSH-CAM's screened stand-in+SOC single point with band energies (10 atoms, 4×4×4 k-mesh, bands at 2 k-points): 3.5 min on 16 vCPUs (Intel Xeon).", "Together these used 2.6 vCPU-hours."]}}